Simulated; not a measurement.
{"formula": "HoIrSi", "space_group": "Pnma", "property": "electric field gradients and quadrupole couplings", "method": {"name": "r²SCAN", "program": "our DFT code", "known_error": "These runs use's own PAW data, which differ from the ground state's."}, "notes": ["The gradients are for atoms at rest. Vzz is the tensor's principal value of largest size. A coupling is the size of eQVzz/h, for the isotope's tabulated quadrupole moment Q (Stone, IAEA, INDC(NDS)-0833, 2021).", "Spin–orbit coupling is left out, which can move the gradients at and beside Ir. In our tests it moved some heavy elements' by next to nothing, and Bi's in Bi₂Se₃ by over half.", "In our tests on five metals of lanthanides with 4f in the core, each relaxed in both codes, our DFT code's and VASP's gradients at atoms other than the lanthanide and Pt differed by up to a quarter, and small ones and their asymmetries by more.", "Any hyperfine field from the 4f moments of Ho is left out.", "The remaining notes are on the crystal's structure and ground state.", "Ho is calculated as trivalent, with its 4f electrons held in the core, so their moment and levels are left out. Its PAW file is pslibrary's, regenerated with an added f projector that was set by agreement with VASP.", "The ground state's values with spin–orbit coupling are our DFT code's without it, plus the changes that VASP finds in r²SCAN, since our DFT code can't add it with our PAW files that hold 4f electrons in the core."], "caution": "Some of these results are doubtful; see the notes after them.", "structure": {"cell": {"a": 6.812, "b": 4.209, "c": 7.368}, "sites": [["Ho", "4c", 0.0003, 0.25, 0.1876], ["Ir", "4c", 0.1562, 0.25, 0.5667], ["Si", "4c", 0.2987, 0.25, 0.89]], "relaxed_in": "r²SCAN", "starting_structure": "a measured one from the Crystallography Open Database"}, "values": {"sites": {"Ho": {"Vzz_1e21_V_per_m2": null}, "Ir": {"Vzz_1e21_V_per_m2": -14.5, "asymmetry": 0.94, "Vzz_axis": "at 69° to its shortest bond (to Si)", "isotope": "191Ir", "quadrupole_coupling_size_MHz": 287, "highest_NQR_line_MHz": 163}, "Si": {"Vzz_1e21_V_per_m2": 1.93, "asymmetry": 0.05}}}, "ground_state": {"method": "r²SCAN", "program": "our DFT code", "energy_above_hull_meV_per_atom": 0, "magnetic_order_without_4f_moments": "none"}, "notes_on_the_results": {"notes": ["In 10²¹ V/m², Vzz comes out as −6.5 (asymmetry 0.69) at Ho. That isn't given as a value, since the 4f electrons are frozen as a round shell, which leaves out their own gradient.", "By Löwdin's projections in our DFT code, Ir's d orbitals hold 8.05 electrons, and dxy + dx²−y² − (dxz + dyz)/2 − dz² is −0.04, with z along the axis of Vzz. These counts move charge from anions to cations, so they compare only between sites with like neighbours, and to about 0.03 electron. A positive imbalance makes Vzz more positive, but uneven p orbitals, which aren't counted, often outweigh it.", "The gradient at Ir is less sure than the known error says.", "At Si, a coarser mesh of k-points may change the gradient by up to a quarter, or by 0.04 × 10²¹ V/m² where it is small.", "Where the asymmetry is near 1, Vzz's sign and axis say little."]}, "run_times": {"this_property": ["Our DFT code, r²SCAN single point with electric field gradients (12 atoms, 924 k-points): 2.2 min on 4 vCPUs (Intel Xeon).", "Our DFT code, r²SCAN single point with electric field gradients on a coarser k-mesh as a check (12 atoms, 450 k-points): 66 s on 4 vCPUs (Intel Xeon).", "Our DFT code, r²SCAN single point (12 atoms, 450 k-points): 12 s on 16 vCPUs (AMD EPYC).", "Together these used 16 vCPU-minutes."]}}